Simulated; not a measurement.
{"formula": "Cu3VS4", "space_group": "P-43m", "property": "electronic permittivity and Born charges", "method": {"name": "HSE06 perturbation theory, with the ions held, on the structure from r²SCAN", "program": "dft", "known_error": "In our tests of HSE06 on 19 crystals without moments, the electronic permittivity was typically 2% from the measured one, and at worst 35% too low."}, "notes": ["The indices and the reflectance, at normal incidence, hold well below the gap and above the vibrations, and the polarisability is by Clausius and Mossotti's relation.", "Tensors have x along a and y in the plane of a and b, and a Born tensor is that of the atom at its site's listed position, with a row for each direction of the field.", "The structure's stability wasn't tested in HSE06.", "The remaining notes are on the crystal's structure and ground state.", "r²SCAN puts Cu's and Ag's filled d levels too high, so such a compound's gap is typically 0.6 to 1.1 eV too narrow, and can close."], "caution": "Some of these results are doubtful; see the notes after them.", "structure": {"cell": {"a": 5.375}, "sites": [["Cu", "3c", 0, 0.5, 0.5], ["V", "1b", 0.5, 0.5, 0.5], ["S", "4e", 0.2632, 0.2632, 0.2632]], "relaxed_in": "r²SCAN", "starting_structure": "a measured one from the Crystallography Open Database"}, "values": {"electronic_permittivity": 5.98, "refractive_index": 2.44, "principal_refractive_indices": [2.445, 2.445, 2.445], "birefringence": 0.0, "reflectance_below_the_gap": 0.176, "electronic_polarisability_Å3_per_formula_unit": 23.1, "electronic_permittivity_tensor": [[5.98, 0, 0], [0, 5.98, 0], [0, 0, 5.98]], "born_charges_e": [{"site": "Cu", "mean": 0.13, "tensor": [[-0.19, 0, 0], [0, 0.28, 0], [0, 0, 0.28]]}, {"site": "V", "mean": 1.95}, {"site": "S", "mean": -0.58, "tensor": [[-0.58, -0.63, -0.63], [-0.63, -0.58, -0.63], [-0.63, -0.63, -0.58]]}]}, "ground_state": {"method": "r²SCAN", "program": "dft", "energy_above_hull_meV_per_atom": 0, "magnetic_order": "none"}, "notes_on_the_results": {"notes": ["Where the gap without exact exchange is narrow or closed, as it is here, HSE06's electronic permittivity can be far off."]}, "run_times": {"this_property": ["HSE06 single point (8 atoms, 32 k-points): 10 s on 16 vCPUs (AMD EPYC).", "HSE06 DFPT permittivity and Born charges with their ground state (8 atoms, 32 k-points, 32-point k-mesh for the field's response in a reduced basis, 3×3×3 k-mesh for the exact exchange in that response): 4.7 min on 16 vCPUs (AMD EPYC).", "Together these used 78 vCPU-minutes."]}}